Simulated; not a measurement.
{"formula": "K2ThSeS2", "space_group": "C2/m", "property": "point defect", "of": {"defect": "K on Th's site"}, "method": {"name": "r²SCAN+rVV10 supercell at one k-point, searched from several starting structures in PBEsol, corrected for its size, and set against HSE06's band edges", "program": "VASP 6.6.1, with our DFT code for the band edges and the permittivity, and pydefect 0.10.1 for the correction"}, "notes": ["Charges from +3 to −3 were calculated, in a supercell of 48 atoms whose images lie 11.7 Å apart. There, at one mean-value k-point, away from Γ, VASP relaxed 26 defect structures with PBEsol, and then, with r²SCAN+rVV10, the best at each charge that the defect held. A relaxation stops, often at its first step in the second functional, once it is predicted to gain under 4 meV more in the first or 8 meV in the second, and that gain is counted. One that runs out of steps may have up to 50 meV left. The size correction (after Kumagai and Oba) uses a static permittivity of 7.9 to 12.6 by axis.", "This K has no valence electron left to give once the defect's charge is −3, so at +1 and +3 the further holes are on the host's atoms. Only the nearest neighbours are listed, so longer bonds may be left out.", "The remaining notes are on the crystal's structure and ground state.", "The gap in r²SCAN+rVV10 is typically 20 to 30% too narrow, by our tests."], "caution": "Some of these results are doubtful; see the notes after them.", "values": {"stable_charges": null, "transition_levels": null, "formation_energy_with_fermi_level_at_valence_band_top_eV": null, "formation_energy_with_fermi_level_in_mid_gap_eV": null}, "structure": {"cell": {"a": 7.461, "b": 12.997, "c": 7.827, "beta": 109.2}, "sites": [["K", "2a", 0, 0, 0], ["K", "2d", 0, 0.5, 0.5], ["K", "4g", 0, 0.3378, 0], ["Th", "4h", 0, 0.1721, 0.5], ["Se", "4i", 0.2124, 0, 0.7196], ["S", "8j", 0.2424, 0.1845, 0.291]], "relaxed_in": "r²SCAN+rVV10", "starting_structure": "a calculated one, made by putting other elements into a structure from the Materials Project or the Crystallography Open Database and relaxing it with the learned potential PET-OMat"}, "ground_state": {"method": "r²SCAN+rVV10", "program": "our DFT code", "energy_above_hull_meV_per_atom": 6, "magnetic_order": "none"}, "notes_on_the_results": {"notes": ["The band edges are HSE06's, by our DFT code, 3.7 eV apart. Aligned by the mean electrostatic potential, HSE06's valence-band top lies 0.32 eV below r²SCAN+rVV10's, and its conduction-band bottom 0.20 eV above r²SCAN+rVV10's, whose gap is 3.15 eV with the supercell's settings. These values leave out spin–orbit coupling, which narrows the ground state's gap by 0.06 eV. Unless it is said below, a deep level stays put while those edges move, so its depth changes by that edge's shift.", "The defect's levels aren't settled, since at a charge of +2 the whole cell rearranged. Started from the same rearrangement, the perfect supercell gains nothing that matters in PBEsol, so the rearrangement is the defect's own, and reaches too far for this cell.", "The study goes on without counting those runs of the defect, so none of the numbers below is settled. That leaves no calculated state at a charge of +2, though one there may be stable. It may lie far lower, so any formation energy below may be far too high, and any charge beyond those that were calculated is a guess. As the Fermi level rises through the gap, the defect's charge goes from +3 to +1, then −2, then −3. (+3/+1) isn't settled: at a charge of +2, a state that holds its electron may be missing. Whatever that state's energy, the charges +3 and +1 cross 0.66 eV above the valence-band top and 3.01 eV below the conduction-band bottom. The charge of +1 may not be stable at all, since the state at a charge of +2 may lie lower. (+1/−2) isn't settled: at a charge of 0, its hole might trap itself in so polar a crystal, and no distortion that would trap it was calculated. The charge of +1 may not be stable at all, since the state at a charge of 0 may lie lower. (−2/−3) lies 1.69 eV above the valence-band top and 1.97 eV below the conduction-band bottom: its hole traps itself on a pair of Se that were 4.10 Å apart. That comes from the closed shell's own orbital, counted from the band edge, which avoids the self-interaction that spreads such a carrier. This level moves with that edge, so HSE06's shift is no part of its depth.", "At a charge of −3, it has 4 S at 3.13 to 3.18 Å and 2 Se at 3.21 Å, where Th had 4 S at 2.79 to 2.81 Å and 2 Se at 2.95 Å. At a charge of +1, it has 4 S at 2.99 to 3.42 Å, 2 Se at 3.13 to 3.17 Å and 1 K at 3.48 Å, where Th had 4 S at 2.79 to 2.81 Å and 2 Se at 2.95 Å, and lies 0.8 Å off the site, and one S atom has moved 1.5 Å away from the defect's site, and one S and one Se have formed a bond of 2.27 Å. At a charge of +3, it has 4 S at 3.14 to 3.62 Å, 2 Se at 3.17 Å and 1 K at 3.40 Å, where Th had 4 S at 2.79 to 2.81 Å and 2 Se at 2.95 Å, and lies 0.9 Å off the site, and 2 S atoms have moved 1.5 Å away from the defect's site, and one S and one Se have formed a bond of 2.27 Å. At a charge of −2 the defect has the trapped hole. It is shared by two Se, which close from 4.10 to 3.62 Å and hold 40% of its orbital each.", "Formation energy, not settled: 1.34 eV with the Fermi level in mid-gap (0.90 eV at the valence-band top and −4.15 eV at the conduction-band bottom), under the conditions of growth that favour the defect most, with chemical potentials, counted from the elements at 0 K, of −1.70 eV for K and −6.15 eV for Th, in equilibrium with solid K₂ThSe₃ from Alexandria and solid K₂Se₂ from the Materials Project. Under the conditions that favour it least, it costs 4.18 eV more. Where the energy is below zero, the defect would form until it had moved the Fermi level. These energies put the crystal 6 meV per atom above its competing phases of other formulas, which is within the functional's error, so it is taken as level with them, which narrows the chemical potentials' range or fixes them.", "At a charge of −2 the defect can capture an electron from the conduction-band bottom, which frees 1.97 eV. Its luminescence isn't settled, since its levels aren't, so these numbers are only for information. The atoms then move, by 5.4 amu^½ Å in mass-weighted distance, and give 0.69 eV to phonons, so the emission peaks at 1.28 eV. Of that relaxation, 0.22 eV is the correction for the cell's size, mostly for the ions' polarisation beyond it. The motion and its forces are only those within the cell. By the forces that set off that motion, the phonons' mean energy is 18 meV, and so the Huang–Rhys factor is 39. That makes the band 0.26 eV wide at half its height in the cold, and 0.45 eV at 300 K. The two states' parabolas cross 0.60 eV up, which is the classical barrier to capture without light. Any error in HSE06's gap passes into these energies.", "At a charge of +3 at least one starting structure didn't settle, or rearranged the whole cell, and is left out. Much of the conduction-band bottom lies on Th, whose 5f levels r²SCAN+rVV10 misplaces, so the defect's levels are less sure than usual.", "These further numbers aren't settled. A state at a charge of 0 isn't counted, since this method can't put a further, loosely held hole on the same footing as the trapped first one. A state at a charge of +2 isn't counted, since the whole cell rearranged. If they are counted, then by r²SCAN+rVV10's own states, at +3, +2, +1, 0, −1, −2 and −3, without the trapped one, the metastable (0/−1) lies 0.81 eV above the valence-band top, the metastable (+3/+2) lies 0.82 eV above the valence-band top, (+1/−1) lies 0.99 eV above the valence-band top and the uncounted state at a charge of +2 misses being stable by 0.16 eV."], "on_the_method": {"known_error": "This sort of defect wasn't checked systematically, but donors' levels deeper than 0.1 eV were 0.4 eV from measured ones on average, and anion vacancies' 0.6 eV; formation energies were 0.5 eV off for Schottky and Frenkel pairs, nearly all in halides, and a like calculation of neutral oxygen vacancies was 0.8 eV off."}}, "run_times": {"this_property": ["Our DFT code, r²SCAN single point, 2 runs (12 atoms): 9 s (3×3×3 k-mesh) and 28 s (108 k-points) on 4 vCPUs (Intel Xeon).", "Our DFT code, r²SCAN single point with band energies (12 atoms, 3×3×3 k-mesh, bands at 69 k-points): 14 s on 16 vCPUs (Intel Xeon).", "Our DFT code, r²SCAN single point with band energies, 2 runs (12 atoms): 16 s (3×3×3 k-mesh, bands at 10 k-points) and 23 s (4×4×4 k-mesh, bands at 4 k-points) on 4 vCPUs (Intel Xeon).", "Our DFT code, HSE06 single point with band energies (12 atoms, 20 k-points, bands at 1 k-point): 59 s on 16 vCPUs (Intel Xeon).", "Our DFT code, r²SCAN DFPT Γ-point phonons, permittivity and Born charges with their ground state (12 atoms, 3×3×3 k-mesh, further k-points of its own for the field's response): 19 s on 16 vCPUs (AMD EPYC).", "pydefect, finite-size charge corrections, 37 runs: 2 to 5 s each on 4 vCPUs, summing to 1.8 min.", "Its runs, timed or not, include those on the perfect crystal, and any on an element, but not those behind its hull of competing phases."]}}